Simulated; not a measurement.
{"material": "amorphous Y₂Zr₂O₇ on monolayer WSe₂", "family": "amorphous insulators on monolayer channels", "design": {"channel": "WSe2", "host": "Zr", "guest": "Y", "share": 0.5, "nitrogen": 0}, "what": "one periodic stack of amorphous Y₂Zr₂O₇ and monolayer WSe₂, with two interfaces", "formula": "W12Y22Zr22H8O81Se24", "method": "A stack is periodic, with one perfect trigonal prismatic sheet of 12 formula units between the two faces of a film of the insulator. The film was melted and quenched alone by the learned potential PET-MAD, with every mass set to 25 u, and four hydrogens on each face, which extra anions balance (two H₂O in an oxide). Restraints kept it within 21 Å, the anions apart, and each hydrogen on an anion near its face. That potential, with D3's dispersion, laid the sheet on the film and set the stack's height. Then r²SCAN+rVV10 relaxed its atoms for up to about eight steps at Γ, and r²SCAN at one other k-point lined up the sheet and the film's middle by the potentials at their atoms. The insulator's edges are medians over 6 cells of the glass alone, which PET-MAD quenched and r²SCAN relaxed. They are from PBE0 with 1/ε∞ of exact exchange, in one snapshot of PET-MAD's zero-point and 300 K vibrations. The sheet is cut from the 2H crystal, as r²SCAN+rVV10 relaxes that. Its edges are the free sheet's in HSE06, each moved as spin–orbit coupling moves r²SCAN's. The code is our DFT code, but for the crystal, the spin–orbit shifts and the glass's ε∞, which are VASP's.", "check_against_measurements": {"summary": "This method failed its check, against 20 barriers for holes by photoemission on MoS₂ and WS₂ of one or more layers. A change of insulator was 1.31 eV off (root mean square), where 0.5 was allowed and predicting no change gives 1.28. The values were 1.0 eV off, and the worst, one each of TiO₂ and ZnO, 2.5 eV. Three changes of channel on silica were 0.95 eV off, against 0.57. Six conduction edges by internal photoemission were from 0.4 eV too low to 1.4 eV too high. These figures are from before hydrogen was tethered to the anions in the melt. The channel's gap, which the barrier for electrons subtracts, is unchecked, as are the density, the permittivity and the bonds.", "properties": {}}, "caveats": ["The barriers rest on the dipoles of the film's faces, which the potential and the assumed amount of hydrogen set, and the standard errors leave that out. The potential feels no long-range field, and nothing keeps a film unpolarised. So a stack's barriers are for the film's middle, between faces whose own can differ by 2 eV. An insulator that is grown on a sheet may meet it quite differently, and its screening of the sheet's gap isn't included.", "A stack has a gap if r²SCAN gives it over 0.3 eV at its one k-point. The others are averaged in, and the mean is unsound if they are the majority.", "By our own rule, a cell is partly crystallised if its cations' strongest Bragg peak is over half a perfect crystal's. Glassy ones have 0.15 to 0.4 of it, and some lie between.", "The hybrid's gaps of these glasses can miss those of real films by about 2 eV either way. Silica's is 9.9 eV against a measured 8.9 (Afanas'ev and Stesmans, 2000).", "The quick quench leaves defects in some films, such as molecules of water, or silicon with under four anions."], "this_stack": {"electron_barrier_ev": 1.667, "hole_barrier_ev": 2.297, "r2scan_gap_at_one_k_point_ev": 2.268}, "mean_of_all_stacks": {"electron_barrier_ev": 1.935, "hole_barrier_ev": 2.029, "percent_with_a_gap": 100.0}, "partly_crystallised": false, "strongest_bragg_peak_of_the_cations": 0.318, "closest_pair_across_without_hydrogen": {"atoms": "Se–O", "angstrom": 3.0}, "hydrogens_on_no_anion": 0, "oxygens_with_two_or_more_hydrogens": 0, "quench_ps": 14.1, "structure_from_learned_potential": {"lattice_angstrom": [[11.424, 0.0, 0.0], [-5.712, 9.894, 0.0], [0.0, 0.0, 24.413]], "sites_fractional": [["W", 0.1783, 0.6911, 0.0606], ["Se", 0.8455, 0.3573, 0.9927], ["Se", 0.8449, 0.3576, 0.1296], ["W", 0.3451, 0.0235, 0.0605], ["Se", 0.0119, 0.6906, 0.9923], ["Se", 0.0123, 0.691, 0.129], ["W", 0.1776, 0.1907, 0.0609], ["Se", 0.8457, 0.8584, 0.9932], ["Se", 0.8453, 0.8573, 0.1292], ["W", 0.3459, 0.5269, 0.0604], ["Se", 0.0101, 0.1897, 0.9936], ["Se", 0.0126, 0.1913, 0.1297], ["W", 0.5117, 0.858, 0.0605], ["Se", 0.1772, 0.5234, 0.9927], ["Se", 0.1789, 0.5248, 0.1287], ["W", 0.5147, 0.359, 0.0605], ["Se", 0.1784, 0.0245, 0.9926], ["Se", 0.1788, 0.0248, 0.1283], ["W", 0.6786, 0.6917, 0.0609], ["Se", 0.3471, 0.3583, 0.9939], ["Se", 0.3468, 0.3603, 0.1273], ["W", 0.8448, 0.0242, 0.0617], ["Se", 0.5127, 0.6919, 0.9924], ["Se", 0.5116, 0.6922, 0.1287], ["W", 0.6796, 0.1911, 0.061], ["Se", 0.3448, 0.8574, 0.9922], ["Se", 0.3448, 0.8574, 0.1286], ["W", 0.8458, 0.5241, 0.0609], ["Se", 0.5128, 0.1907, 0.9927], ["Se", 0.5117, 0.1908, 0.128], ["W", 0.0118, 0.857, 0.0608], ["Se", 0.6802, 0.5254, 0.9926], ["Se", 0.6794, 0.5254, 0.1288], ["W", 0.011, 0.3571, 0.0613], ["Se", 0.6794, 0.0245, 0.9928], ["Se", 0.6775, 0.0239, 0.1294], ["O", 0.6593, 0.3571, 0.5213], ["O", 0.5417, 0.4601, 0.465], ["O", 0.599, 0.7032, 0.6994], ["Y", 0.1634, 0.4787, 0.6821], ["O", 0.8943, 0.7778, 0.7336], ["Y", 0.8102, 0.014, 0.7797], ["O", 0.6207, 0.2121, 0.8214], ["O", 0.8627, 0.6003, 0.4694], ["O", 0.1037, 0.5582, 0.371], ["Y", 0.4335, 0.0434, 0.7918], ["O", 0.5614, 0.0984, 0.3354], ["O", 0.1754, 0.8143, 0.7432], ["O", 0.2599, 0.8783, 0.3799], ["O", 0.3769, 0.482, 0.6586], ["O", 0.4032, 0.7916, 0.3209], ["O", 0.7392, 0.0798, 0.6007], ["Zr", 0.3771, 0.9604, 0.3125], ["O", 0.7335, 0.7373, 0.4917], ["Zr", 0.9349, 0.1582, 0.6388], ["Zr", 0.2683, 0.8114, 0.6723], ["Y", 0.8854, 0.9872, 0.3625], ["Zr", 0.2211, 0.5067, 0.505], ["Y", 0.777, 0.935, 0.546], ["O", 0.7424, 0.3378, 0.405], ["Zr", 0.5833, 0.7703, 0.4564], ["O", 0.9476, 0.724, 0.8352], ["O", 0.1172, 0.2635, 0.6732], ["Zr", 0.7284, 0.2563, 0.5812], ["O", 0.2226, 0.1054, 0.6485], ["O", 0.4727, 0.342, 0.5945], ["Zr", 0.2555, 0.0281, 0.424], ["Zr", 0.9468, 0.8222, 0.4651], ["O", 0.4224, 0.276, 0.7103], ["O", 0.333, 0.6843, 0.7028], ["O", 0.5127, 0.1221, 0.5762], ["Y", 0.0633, 0.336, 0.348], ["O", 0.0266, 0.0622, 0.7617], ["O", 0.1592, 0.36, 0.4304], ["O", 0.3778, 0.5997, 0.4474], ["O", 0.8651, 0.785, 0.3902], ["O", 0.7808, 0.483, 0.7623], ["Zr", 0.3777, 0.4271, 0.4127], ["O", 0.0363, 0.205, 0.5671], ["O", 0.4174, 0.0231, 0.6991], ["Y", 0.8767, 0.487, 0.675], ["O", 0.7138, 0.796, 0.8074], ["O", 0.8242, 0.5463, 0.3285], ["O", 0.7896, 0.1878, 0.7404], ["O", 0.3093, 0.4344, 0.335], ["O", 0.2267, 0.8795, 0.5955], ["O", 0.2468, 0.1334, 0.5397], ["Y", 0.6195, 0.0359, 0.6833], ["O", 0.9354, 0.4002, 0.2892], ["Y", 0.1025, 0.6526, 0.8096], ["O", 0.8681, 0.1748, 0.3764], ["O", 0.2588, 0.7099, 0.5034], ["O", 0.0224, 0.9103, 0.254], ["Zr", 0.4539, 0.2736, 0.5076], ["Y", 0.2607, 0.3161, 0.5999], ["O", 0.0217, 0.4744, 0.7449], ["O", 0.1791, 0.3272, 0.8874], ["O", 0.9779, 0.4516, 0.8486], ["O", 0.5741, 0.6661, 0.3817], ["O", 0.2969, 0.2636, 0.241], ["O", 0.6836, 0.7435, 0.5968], ["O", 0.4487, 0.8676, 0.6263], ["Y", 0.2909, 0.7223, 0.4085], ["O", 0.7693, 0.21, 0.501], ["Zr", 0.1784, 0.0934, 0.2777], ["Zr", 0.7788, 0.6599, 0.7934], ["O", 0.528, 0.6022, 0.2563], ["O", 0.3158, 0.2329, 0.4376], ["Y", 0.4166, 0.9186, 0.5333], ["O", 0.2891, 0.0847, 0.3387], ["Y", 0.7146, 0.3184, 0.3157], ["Y", 0.5514, 0.4811, 0.6891], ["Zr", 0.2181, 0.204, 0.7329], ["Y", 0.0727, 0.6578, 0.5563], ["O", 0.5539, 0.9257, 0.7678], ["Zr", 0.1287, 0.402, 0.8268], ["Zr", 0.0087, 0.5903, 0.312], ["O", 0.7546, 0.5906, 0.6512], ["O", 0.2563, 0.8761, 0.8454], ["Zr", 0.8077, 0.3241, 0.7965], ["Zr", 0.4449, 0.4148, 0.2833], ["O", 0.5847, 0.3464, 0.2536], ["Y", 0.4809, 0.7093, 0.7723], ["O", 0.9749, 0.9753, 0.5174], ["Zr", 0.8374, 0.4076, 0.4755], ["O", 0.7542, 0.9578, 0.4471], ["O", 0.9073, 0.2005, 0.8351], ["O", 0.2423, 0.5307, 0.5868], ["O", 0.265, 0.6004, 0.8214], ["O", 0.0678, 0.0175, 0.4203], ["O", 0.4959, 0.8875, 0.4366], ["Zr", 0.5488, 0.7411, 0.3104], ["Y", 0.6756, 0.1002, 0.4205], ["O", 0.2252, 0.3696, 0.7651], ["O", 0.6531, 0.2697, 0.6578], ["Y", 0.7105, 0.5697, 0.3984], ["Zr", 0.7939, 0.8003, 0.667], ["Y", 0.1119, 0.1819, 0.4824], ["Zr", 0.4317, 0.1686, 0.6432], ["O", 0.096, 0.634, 0.6472], ["O", 0.3316, 0.0232, 0.2398], ["O", 0.5437, 0.8114, 0.5339], ["O", 0.7182, 0.8997, 0.3047], ["O", 0.032, 0.4753, 0.4968], ["O", 0.9534, 0.7599, 0.562], ["O", 0.4311, 0.095, 0.4706], ["O", 0.5232, 0.4067, 0.3553], ["Zr", 0.1019, 0.9651, 0.58], ["Y", 0.4674, 0.6881, 0.6197], ["O", 0.5515, 0.5296, 0.7843], ["Y", 0.0838, 0.9146, 0.7885], ["O", 0.8604, 0.4754, 0.576], ["O", 0.2742, 0.1018, 0.7864], ["O", 0.143, 0.8717, 0.4805], ["O", 0.0625, 0.1497, 0.3161], ["O", 0.3036, 0.382, 0.5149], ["O", 0.919, 0.3261, 0.6386], ["O", 0.941, 0.9631, 0.6227], ["O", 0.1497, 0.7629, 0.272], ["Y", 0.736, 0.5844, 0.5545], ["O", 0.7837, 0.9757, 0.691], ["H", 0.5976, 0.3493, 0.2145], ["H", 0.9447, 0.8849, 0.2311], ["H", 0.3999, 0.103, 0.2213], ["H", 0.1108, 0.8117, 0.2536], ["H", 0.2627, 0.8826, 0.8849], ["H", 0.5018, 0.44, 0.7997], ["H", 0.2485, 0.3341, 0.9117], ["H", 0.9074, 0.1998, 0.8747]]}, "structure_after_r2scan": {"lattice_angstrom": [[11.424, 0.0, 0.0], [-5.712, 9.894, 0.0], [0.0, 0.0, 24.413]], "sites_fractional": [["W", 0.1841, 0.7114, 0.0547], ["Se", 0.8509, 0.3785, 0.9864], ["Se", 0.8511, 0.3792, 0.1235], ["W", 0.3505, 0.0455, 0.0548], ["Se", 0.0181, 0.7122, 0.9862], ["Se", 0.0182, 0.7125, 0.1233], ["W", 0.1846, 0.2126, 0.0547], ["Se", 0.8513, 0.8795, 0.9865], ["Se", 0.851, 0.878, 0.1234], ["W", 0.3515, 0.5468, 0.0544], ["Se", 0.0157, 0.2109, 0.9872], ["Se", 0.0185, 0.2123, 0.1238], ["W", 0.5182, 0.879, 0.0545], ["Se", 0.1836, 0.5447, 0.986], ["Se", 0.1849, 0.5457, 0.1234], ["W", 0.5192, 0.3798, 0.0549], ["Se", 0.1843, 0.0458, 0.986], ["Se", 0.1843, 0.0461, 0.123], ["W", 0.6844, 0.7122, 0.0547], ["Se", 0.3533, 0.3798, 0.9871], ["Se", 0.3519, 0.3807, 0.1227], ["W", 0.8505, 0.0451, 0.0556], ["Se", 0.5183, 0.7127, 0.9859], ["Se", 0.5179, 0.7127, 0.1232], ["W", 0.6847, 0.2121, 0.055], ["Se", 0.3509, 0.8788, 0.9865], ["Se", 0.351, 0.8784, 0.123], ["W", 0.8515, 0.5457, 0.0547], ["Se", 0.5181, 0.2123, 0.9865], ["Se", 0.5175, 0.2121, 0.123], ["W", 0.0181, 0.879, 0.0548], ["Se", 0.6853, 0.5459, 0.9861], ["Se", 0.6854, 0.5464, 0.1235], ["W", 0.0177, 0.3789, 0.0551], ["Se", 0.6854, 0.0462, 0.9864], ["Se", 0.6835, 0.045, 0.1237], ["O", 0.6568, 0.3531, 0.5236], ["O", 0.5394, 0.4604, 0.4673], ["O", 0.597, 0.699, 0.7019], ["Y", 0.1635, 0.4709, 0.6861], ["O", 0.8893, 0.7752, 0.7378], ["Y", 0.8045, 0.0091, 0.783], ["O", 0.616, 0.2093, 0.8284], ["O", 0.8515, 0.592, 0.4694], ["O", 0.1102, 0.5629, 0.3717], ["Y", 0.4328, 0.0419, 0.7957], ["O", 0.5632, 0.0934, 0.3372], ["O", 0.1686, 0.8091, 0.7458], ["O", 0.2861, 0.882, 0.3751], ["O", 0.3773, 0.4762, 0.6611], ["O", 0.4317, 0.807, 0.2972], ["O", 0.735, 0.0701, 0.601], ["Zr", 0.3863, 0.9541, 0.3055], ["O", 0.732, 0.7379, 0.4925], ["Zr", 0.9311, 0.1492, 0.6382], ["Zr", 0.2664, 0.8063, 0.677], ["Y", 0.8767, 0.9847, 0.3662], ["Zr", 0.2149, 0.4931, 0.5082], ["Y", 0.7761, 0.9213, 0.5457], ["O", 0.7324, 0.3321, 0.4082], ["Zr", 0.5707, 0.7628, 0.4569], ["O", 0.946, 0.7218, 0.8395], ["O", 0.1118, 0.255, 0.6743], ["Zr", 0.7265, 0.2505, 0.583], ["O", 0.2198, 0.1014, 0.651], ["O", 0.4671, 0.3327, 0.5961], ["Zr", 0.2633, 0.0267, 0.4179], ["Zr", 0.9508, 0.813, 0.4641], ["O", 0.4203, 0.271, 0.7124], ["O", 0.3314, 0.6785, 0.7062], ["O", 0.5128, 0.1153, 0.5803], ["Y", 0.064, 0.3324, 0.3486], ["O", 0.0253, 0.0603, 0.7653], ["O", 0.1505, 0.3489, 0.4334], ["O", 0.3625, 0.5956, 0.4502], ["O", 0.8595, 0.7806, 0.392], ["O", 0.7854, 0.4809, 0.7672], ["Zr", 0.3746, 0.4261, 0.4135], ["O", 0.0353, 0.1958, 0.5669], ["O", 0.4162, 0.0181, 0.7025], ["Y", 0.8696, 0.4726, 0.68], ["O", 0.7092, 0.7915, 0.8117], ["O", 0.8307, 0.5366, 0.3314], ["O", 0.7765, 0.1834, 0.7456], ["O", 0.3005, 0.419, 0.3359], ["O", 0.2207, 0.8737, 0.6014], ["O", 0.2457, 0.1205, 0.5407], ["Y", 0.6184, 0.0314, 0.686], ["O", 0.9506, 0.401, 0.2883], ["Y", 0.0974, 0.6477, 0.8129], ["O", 0.8514, 0.1768, 0.3719], ["O", 0.2645, 0.7034, 0.5209], ["O", 0.0239, 0.9105, 0.245], ["Zr", 0.4521, 0.2712, 0.5076], ["Y", 0.259, 0.3109, 0.602], ["O", 0.0206, 0.4586, 0.7508], ["O", 0.179, 0.316, 0.8843], ["O", 0.977, 0.4494, 0.8533], ["O", 0.5617, 0.6602, 0.383], ["O", 0.2919, 0.2568, 0.2397], ["O", 0.6808, 0.7324, 0.5995], ["O", 0.4472, 0.8609, 0.6301], ["Y", 0.2492, 0.7228, 0.4291], ["O", 0.7699, 0.2092, 0.5028], ["Zr", 0.1717, 0.0874, 0.2771], ["Zr", 0.7772, 0.6574, 0.7981], ["O", 0.5295, 0.5844, 0.2573], ["O", 0.3163, 0.2293, 0.4375], ["Y", 0.4253, 0.9137, 0.5392], ["O", 0.2888, 0.0849, 0.3368], ["Y", 0.7324, 0.3054, 0.3191], ["Y", 0.5521, 0.4753, 0.691], ["Zr", 0.2146, 0.199, 0.7345], ["Y", 0.0716, 0.6464, 0.5646], ["O", 0.5538, 0.9204, 0.7702], ["Zr", 0.1237, 0.3987, 0.8262], ["Zr", 0.0162, 0.5898, 0.3111], ["O", 0.7591, 0.5877, 0.6541], ["O", 0.2525, 0.8726, 0.8473], ["Zr", 0.803, 0.3189, 0.803], ["Zr", 0.4411, 0.399, 0.2854], ["O", 0.586, 0.3306, 0.2604], ["Y", 0.4786, 0.7033, 0.7762], ["O", 0.9781, 0.9658, 0.517], ["Zr", 0.8353, 0.4039, 0.4768], ["O", 0.7405, 0.9529, 0.445], ["O", 0.9029, 0.1964, 0.8381], ["O", 0.2291, 0.5061, 0.5909], ["O", 0.2614, 0.5962, 0.824], ["O", 0.0724, 0.0082, 0.4205], ["O", 0.4781, 0.877, 0.4447], ["Zr", 0.5549, 0.734, 0.3063], ["Y", 0.6576, 0.0942, 0.423], ["O", 0.225, 0.3683, 0.765], ["O", 0.6508, 0.2715, 0.6597], ["Y", 0.7066, 0.5625, 0.3981], ["Zr", 0.7898, 0.794, 0.6705], ["Y", 0.1155, 0.1715, 0.4829], ["Zr", 0.4302, 0.1643, 0.6457], ["O", 0.0923, 0.6232, 0.6538], ["O", 0.333, 0.0264, 0.2365], ["O", 0.5443, 0.8027, 0.5373], ["O", 0.7342, 0.8817, 0.3024], ["O", 0.0388, 0.4913, 0.4921], ["O", 0.9598, 0.7559, 0.5593], ["O", 0.4351, 0.0952, 0.4696], ["O", 0.5159, 0.4045, 0.3597], ["Zr", 0.1, 0.9609, 0.5839], ["Y", 0.4648, 0.6811, 0.6222], ["O", 0.5525, 0.5237, 0.7858], ["Y", 0.0828, 0.9135, 0.7937], ["O", 0.8611, 0.4681, 0.5771], ["O", 0.2734, 0.0993, 0.789], ["O", 0.1459, 0.8386, 0.4646], ["O", 0.0557, 0.1394, 0.319], ["O", 0.3028, 0.373, 0.5163], ["O", 0.9092, 0.3133, 0.641], ["O", 0.9344, 0.9534, 0.6233], ["O", 0.1534, 0.7672, 0.2723], ["Y", 0.736, 0.5815, 0.5544], ["O", 0.7852, 0.9753, 0.6939], ["H", 0.6079, 0.3435, 0.2219], ["H", 0.9276, 0.8749, 0.244], ["H", 0.3998, 0.1165, 0.2249], ["H", 0.1138, 0.8109, 0.2508], ["H", 0.2612, 0.878, 0.8868], ["H", 0.5039, 0.4348, 0.8021], ["H", 0.2564, 0.3053, 0.8895], ["H", 0.9084, 0.1943, 0.8776]]}, "definitions": "The barrier for holes is the channel's valence edge less the insulator's, and that for electrons is the insulator's conduction edge less the channel's. By our own rule, the glass's valence edge passes over one filled level for every 20 anions, which in oxides usually puts it 0.2 to 0.7 eV under the highest, and with nitrogen can put it further. Its conduction edge passes over up to as many empty levels that are spread over fewer than ten atoms.", "run_times": ["r²SCAN and HSE06 on the channel in our DFT code, 2 runs (3 to 12 atoms): 24 to 45 s each on 16 vCPUs (AMD EPYC, Intel Xeon).", "melt, quench and vibrations of the glass with PET-MAD, 6 runs (99 atoms): 1,968 to 2,516 s each on 4 vCPUs (AMD EPYC).", "r²SCAN relaxation of the glass in our DFT code, 6 runs (99 atoms): 97 to 996 s each on 16 vCPUs (AMD EPYC, Intel Xeon).", "levels of the glass in our DFT code, once with HSE06 and twice with dielectric-dependent PBE0, 6 runs (99 atoms): 216 to 471 s each on 16 vCPUs (AMD EPYC, Intel Xeon).", "melt and quench of the film with PET-MAD, 16 runs (133 atoms): 1,495 to 4,224 s each on 4 vCPUs (AMD EPYC).", "relaxation of the sheet on the film with PET-MAD and D3, 16 runs (169 atoms): 485 to 996 s each on 4 vCPUs (AMD EPYC).", "r²SCAN+rVV10 relaxation of the stack in our DFT code, 16 runs (169 atoms): 69 to 184 s each on 16 vCPUs (AMD EPYC, Intel Xeon)."]}